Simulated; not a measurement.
{"series": "Films of IrO2 (space group P4_2/mnm) with diffuse faces", "what_changes": "the face and the current's direction", "about": "These values are gathered from the members' own records, and the series may have further members that aren't given here. A pair of members is compared in the methods that have both. The methods disagree on it if two put it in opposite orders, each by more than any stated margin, and it's otherwise too close to tell if one is within that margin. Signs are counted likewise. A percentage is null where the mean size is within the margin. Agreement between methods doesn't show that they're right.", "quantities": [{"quantity": "the resistivity at 10 nm and 295 K, in µΩ cm", "methods_and_checks": ["Plane-wave PAW DFT, on perfect crystals, each at its functional's own 0 K lattice. Each film or square line is a flawless single crystal at 295 K, with the bulk's bands, and with walls that are assumed to scatter every electron diffusely. Grain boundaries, liners, surface states and confinement are left out, so the narrowest widths only show that model's limit. It's solved in the relaxation-time approximation, in which each state takes the transport time of the nearest patch of the Fermi surface in the bulk's full Boltzmann solution for scattering by phonons. A mean is over 192 evenly spread orientations, as for long grains in series. This model passed its lab check on elemental metals' films. With diffuse faces the main method differed from 16 measured rises in resistivity of thin single-crystal films, of 6 elemental metals and nearly all from one laboratory, by 39% on average (12 too low), where our limit for passing is 50%, and gave about half of the one magnet's. It differed from 12 less certain values by a factor of 1.5 on average. An earlier study of this model missed a stricter limit on more films. Lines are unchecked. No compound has a firm check. The indices count a conventional cell whose a, b and c are 4.49, 4.49 and 3.16 Å."], "members": [{"member": "(001), with the current along [100]", "r²SCAN": 10.8, "PBEsol": 10.4, "RPBE": 12.0, "r²SCAN with spin–orbit coupling": 15.2}, {"member": "(001), with the current at right angles to [100]", "r²SCAN": 10.8, "PBEsol": 10.4, "RPBE": 12.0, "r²SCAN with spin–orbit coupling": 15.2}, {"member": "(100), with the current along [001]", "r²SCAN": 21.8, "PBEsol": 20.2, "RPBE": 23.6, "r²SCAN with spin–orbit coupling": 27.4}, {"member": "(100), with the current at right angles to [001]", "r²SCAN": 13.3, "PBEsol": 12.9, "RPBE": 14.6, "r²SCAN with spin–orbit coupling": 17.8}, {"member": "(110), with the current along [001]", "r²SCAN": 19.8, "PBEsol": 18.3, "RPBE": 21.7, "r²SCAN with spin–orbit coupling": 26.7}, {"member": "(110), with the current at right angles to [001]", "r²SCAN": 10.6, "PBEsol": 10.1, "RPBE": 11.7, "r²SCAN with spin–orbit coupling": 17.6}, {"member": "(101), with the current along [010]", "r²SCAN": 11.5, "PBEsol": 11.1, "RPBE": 12.7, "r²SCAN with spin–orbit coupling": 16.0}, {"member": "(101), with the current at right angles to [010]", "r²SCAN": 14.6, "PBEsol": 13.9, "RPBE": 15.9, "r²SCAN with spin–orbit coupling": 21.3}, {"member": "(111), with the current along [10-1]", "r²SCAN": 15.2, "PBEsol": 14.5, "RPBE": 16.6, "r²SCAN with spin–orbit coupling": 21.7}, {"member": "(111), with the current at right angles to [10-1]", "r²SCAN": 13.4, "PBEsol": 12.8, "RPBE": 14.6, "r²SCAN with spin–orbit coupling": 19.5}], "agreement": {"margin": 0.1, "all methods": {"on_each_member's_sign": {"agree": 10, "disagree": 0}, "on_each_pair's_order": {"agree": 40, "disagree": 3, "too_close_to_tell": 2}}, "PBEsol against r²SCAN": {"on_each_member's_sign": {"agree": 10, "disagree": 0}, "on_each_pair's_order": {"agree": 43, "disagree": 0, "too_close_to_tell": 2}, "mean_difference": -0.72, "mean_absolute_difference_as_percent_of_the_mean_size": 5.1, "mean_absolute_difference_in_changes_between_members_as_percent_of_their_mean_size": 10.8}, "RPBE against r²SCAN": {"on_each_member's_sign": {"agree": 10, "disagree": 0}, "on_each_pair's_order": {"agree": 43, "disagree": 0, "too_close_to_tell": 2}, "mean_difference": 1.36, "mean_absolute_difference_as_percent_of_the_mean_size": 9.6, "mean_absolute_difference_in_changes_between_members_as_percent_of_their_mean_size": 6.6}, "r²SCAN with spin–orbit coupling against r²SCAN": {"on_each_member's_sign": {"agree": 10, "disagree": 0}, "on_each_pair's_order": {"agree": 40, "disagree": 3, "too_close_to_tell": 2}, "mean_difference": 5.66, "mean_absolute_difference_as_percent_of_the_mean_size": 39.9, "mean_absolute_difference_in_changes_between_members_as_percent_of_their_mean_size": 29.9}}}]}